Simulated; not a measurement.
{"formula": "Co4IrGa5", "space_group": "P4/mmm", "property": "magnetocrystalline anisotropy and orbital moments", "method": {"name": "r²SCAN with spin–orbit coupling, in the projected form, by second variation, summed by tetrahedra", "program": "dft", "known_error": "On 20 ferromagnetic metals in our tests, given their measured structures and orders, it had the measured easy direction for 16 and the anisotropy constant within a factor of two for 10, but another order can reverse its sign. r²SCAN has no unique form for spins that can tilt. On 60 random magnets with small cells, in the DFT code but with smearing, older PAW data and coarser k-meshes, the spin–orbit part in its multicollinear form, which we trust less, differed from the projected form's by a median of 21%, and had the other sign for 6. In the projected form, second variation came within 10% of self-consistent runs for 56 of the 58 of those that had both."}, "notes": ["With so heavy an element, second variation can be a third off a self-consistent result.", "The anisotropy is for 0 K, and includes the dipolar energy. We haven't tested the orbital moments against measurements.", "The remaining notes are on the crystal's structure and ground state.", "r²SCAN puts the magnetic metals Cr, Fe and Co too low in energy beside many of their compounds, so one that has been made can seem unstable, most of all where that element is among its competing phases.", "r²SCAN can give a metal moments that are too large, or that the real one lacks, and can choose the wrong order."], "values": {"anisotropy_constant_MJ_per_m3": 0.31, "anisotropy_energy_meV_per_magnetic_atom": 0.058, "easy_axis": "c", "direction_is_clear_of_the_k_point_error": true, "orbital_moments_μB": {"spins along c": {"Co1": 0.027, "Co2": 0.03}, "spins along a": {"Co1": 0.026, "Co2": 0.038}}}, "structure": {"cell": {"a": 2.922, "c": 14.192}, "sites": [["Co", "2g", 0, 0, 0.2071], ["Co", "2g", 0, 0, 0.4023], ["Ir", "1a", 0, 0, 0], ["Ga", "1d", 0.5, 0.5, 0.5], ["Ga", "2h", 0.5, 0.5, 0.1116], ["Ga", "2h", 0.5, 0.5, 0.3051]], "relaxed_in": "r²SCAN", "starting_structure": "a calculated one from the Alexandria database"}, "ground_state": {"method": "r²SCAN", "program": "dft", "energy_above_hull_meV_per_atom": 26, "magnetic_order": "antiferromagnetic"}, "notes_on_the_results": {"notes": ["In the calculated order, spins are opposed in all of the Co1–Co2 pairs at 2.77 Å and in all of the Co2–Co2 pairs at 2.77 Å. An element's sites are numbered as they come in the structure. The real crystal's pattern can be another.", "Spin–orbit coupling is added to the collinear state by second variation. In r²SCAN the spin moments within atomic spheres are Co1 ±0.75, Co2 ±0.82 μB.", "The easy axis is c. Spins at right angles to it, along a, cost 0.058 meV per magnetic atom more, so K = 0.308 MJ/m³, to within about 0.078 from the k-points and how they are summed.", "In meV per magnetic atom, the energy along a less that along c is made of +0.060 from spin–orbit coupling in second variation with smearing, +0.005 from removing the smearing and −0.007 from the dipolar fields between the atoms (without a sample's shape). Half the change in each element's spin–orbit energy is Co +0.010, Ir +0.031, Ga +0.007. That splits what two elements cause together equally between them, and would add up to the first part if second order were exact.", "Orbital moments are means over a site's atoms, projected on orthogonalised (Löwdin) atomic orbitals, in second variation, and positive where parallel to the atom's spin.", "The dipolar part is summed over the spin density of the run without spin–orbit coupling. It leaves out each atom's field on itself, taking an atom to be all the points that lie nearest to it. With touching spheres as the atoms, it would be −0.006 meV per magnetic atom, in place of −0.007.", "In its projected form, r²SCAN sees the spin density only along the direction that is being tested, so a tilt of the spins away from that direction has no exchange field.", "The finest k-mesh has 13,689 points. The directions' energies are summed on it by tetrahedra, which have no smearing but converge more slowly with the k-mesh. The density, the spin and orbital moments and the elements' shares have a Gaussian smearing of 0.1 eV. The PAW data and the cutoff, of 627 eV, are the defaults of the DFT code."]}, "run_times": {"this_property": ["r²SCAN single point (10 atoms, 507 k-points, spin-polarised): 86 s on 4 vCPUs (Intel Xeon).", "NumPy and SciPy, dipolar sum over the spin density: 8 s on 4 vCPUs (Intel Xeon).", "r²SCAN single point with force-theorem magnetic anisotropy, continued from the converged state, 2 runs (10 atoms, 507 k-points, spin-polarised): 15 min (4,056-point k-mesh for the non-self-consistent bands) and 30 min (13,689-point k-mesh for the non-self-consistent bands) on 4 vCPUs (Intel Xeon).", "Together these used 3.1 vCPU-hours."]}}